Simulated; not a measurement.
{"formula": "CrP4", "space_group": "C2/c", "property": "the elastic constants, and the bulk, shear and Young's moduli, in a hybrid", "method": {"name": "small strains in a hybrid, starting from the crystal as relaxed in r²SCAN0", "program": "dft", "run_in": "r²SCAN0", "as_run": ["The DFT code strained the relaxed crystal in r²SCAN0. Its stresses aren't corrected for its coarse k-mesh, since we make no such correction for a magnetic insulator."], "by_quantity": ["bulk modulus: r²SCAN0, Hill's mean"], "in_general": "The crystal is strained slightly along each independent direction, in the hybrid that relaxed it and its own magnetic order. Each cell's atoms are relaxed on a coarse k-mesh, and r²SCAN's change of stress on a fine one corrects for that, except in a magnetic or correlated insulator, or where a strain nearly closes r²SCAN's gap. The moduli are Hill's means at 0 K. The DFT code relaxes the crystal and each strained cell's atoms, and gives the stresses. Our own scripts combine them and fit the constants."}, "notes": ["The DFT code strained the relaxed crystal in r²SCAN0. Its stresses aren't corrected for its coarse k-mesh, since we make no such correction for a magnetic insulator."], "values": {"bulk_modulus_in_GPa": 107, "shear_modulus_in_GPa": 89, "Young's_modulus_in_GPa": 209}, "structure": {"cell": {"a": 5.185, "b": 10.926, "c": 6.043, "beta": 111.96}, "sites": [["Cr", "4e", 0, 0.0763, 0.25], ["P", "8f", 0.226, 0.2666, 0.8138], ["P", "8f", 0.2266, 0.4191, 0.3148]], "relaxed_in": "r²SCAN0", "starting_structure": "a calculated one from the Materials Project"}, "notes_on_the_results": {"notes": ["Elastic constants in GPa (atoms relaxed under strains of about 1%, x along a and y in the plane of a and b): C₁₁ = 296, C₁₂ = 63.6, C₁₃ = 28.7, C₂₂ = 254, C₂₃ = 14.8, C₃₃ = 226, C₄₄ = 47.5, C₅₅ = 72.1, C₆₆ = 141, C₁₅ = 16.9, C₂₅ = 2.0, C₃₅ = 27.8, C₄₆ = 4.3.", "A polycrystal, by Hill's mean: bulk modulus 107 GPa, shear modulus 89.1 GPa, Young's modulus 209 GPa, Poisson's ratio 0.17."]}, "run_times": {"this_calculation": ["r²SCAN0 relaxation in a fixed cell for the elastic constants, 9 runs (20 atoms, 24 k-points, spin-polarised): from 56 s (4 steps) to 3.0 min (5 steps) on 16 vCPUs, summing to 17 min."]}}